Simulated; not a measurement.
{"formula": "SrBi2Nb2O9", "space_group": "Cmc2_1", "property": "the electronic and static permittivities, Born charges and optical vibrations at Γ", "method": {"name": "a repeat of the dielectric response, starting from the crystal as relaxed in r²SCAN", "program": "VASP 6.6.1", "the_first_calculation_was_run_in": "r²SCAN", "as_run": ["The electronic permittivity wasn't repeated. The second code's run in finite fields stopped before its end. The ions' part of the permittivity wasn't repeated. By our estimate, VASP's Berry phases would need more time or memory for this cell and gap than we allow."], "the_first_calculation_in_general": "Perturbation theory gives the electronic permittivity and, except in most magnets, the Born charges. Where it can't take the ground state's functional, another stands in. Harmonic vibrations give the ions' part. Against measurements, r²SCAN's electronic permittivity was typically 5% off (HSE06's 2%), at worst 31% high or 66% low, and the top frequency 3%. Across 120 crystals, r²SCAN's static permittivity was typically 4% off below 20, and 21% above. Our DFT code gives the electrons' response and force constants. A repeat uses VASP. Our own scripts take slopes where runs give only forces or Berry phases, impose symmetry and sum rules, find the modes, and apply Gonze and Lee's formulas."}, "caution": "Some of these results are doubtful; see the notes after them.", "values": {"lowest_optical_vibration_at_Γ_in_cm⁻¹": 42, "highest_vibration_at_Γ_without_the_longitudinal_shift_in_cm⁻¹": 885}, "structure": {"cell": {"a": 24.981, "b": 5.573, "c": 5.591}, "sites": [["Sr", "4a", 0, 0.25, 0], ["Bi", "8b", 0.1998, 0.2188, 0.078], ["Nb", "8b", 0.0835, 0.2504, 0.4966], ["O", "4a", 0, 0.297, 0.4636], ["O", "8b", 0.0675, 0.0188, 0.7378], ["O", "8b", 0.0847, 0.4754, 0.1987], ["O", "8b", 0.1567, 0.1833, 0.4613], ["O", "8b", 0.2501, 0.479, 0.2829]], "relaxed_in": "r²SCAN", "starting_structure": "a calculated one from the Materials Project"}, "notes_on_the_results": {"notes": ["The electronic permittivity wasn't repeated. The second code's run in finite fields stopped before its end. The ions' part of the permittivity wasn't repeated. By our estimate, VASP's Berry phases would need more time or memory for this cell and gap than we allow.", "The Born charges weren't repeated either, so only the lowest and highest transverse frequencies count as repeated.", "VASP calculated the vibrations at Γ from displacements in r²SCAN, for the crystal as our DFT code relaxed it.", "Optical vibrations at Γ run from 42 to 885 cm⁻¹, and number 81. The lowest one's kinetic energy is 55% Bi and 31% O, and the highest one's 99% O. In a polar crystal these are the transverse frequencies."]}, "run_times": {"this_calculation": ["VASP, r²SCAN finite-field permittivity and Born charges with their ground state, unfinished (28 atoms, 4×4×4 k-mesh): 8.7 min on 32 vCPUs (Intel Xeon).", "VASP, r²SCAN forces in one displaced cell for Γ phonons, 44 runs (28 atoms, 48 k-points): 7.8 to 24 min each on 16 vCPUs, summing to 12 h.", "Together these used 190 vCPU-hours."]}}